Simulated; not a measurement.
{"formula": "La2Rh4Ga3", "space_group": "Cmce", "property": "electric field gradients and quadrupole couplings", "method": {"name": "r²SCAN", "program": "dft", "known_error": "In our tests on 74 crystals, 83 quadrupole couplings of various elements lay typically 10% from the measured ones, and within 25% four times in five, though small ones can be far off."}, "notes": ["The gradients are for atoms at rest. Vzz is the tensor's principal value of largest size. A coupling is the size of eQVzz/h, for the isotope's tabulated quadrupole moment Q (Stone, IAEA, INDC(NDS)-0833, 2021). A site's number counts its element's sites in the structure's order."], "caution": "Some of these results are doubtful; see the notes after them.", "structure": {"cell": {"a": 5.709, "b": 15.808, "c": 7.244}, "sites": [["La", "8f", 0, 0.1084, 0.4209], ["Rh", "8e", 0.25, 0.4312, 0.25], ["Rh", "8f", 0, 0.1794, 0.0217], ["Ga", "4a", 0, 0, 0], ["Ga", "8e", 0.25, 0.2714, 0.25]], "relaxed_in": "r²SCAN", "starting_structure": "a calculated one from the Open Quantum Materials Database"}, "values": {"sites": {"La": {"Vzz_1e21_V_per_m2": 7.04, "asymmetry": 0.06, "isotope": "139La", "quadrupole_coupling_size_MHz": 35.1, "highest_NQR_line_MHz": 7.51}, "Rh1": {"Vzz_1e21_V_per_m2": 12.4, "asymmetry": 0.43}, "Rh2": {"Vzz_1e21_V_per_m2": -7.43, "asymmetry": 0.14}, "Ga1": {"Vzz_1e21_V_per_m2": 8.52, "asymmetry": 0.96, "Vzz_axis": "at 90° to its shortest bond (to Rh)", "isotope": "69Ga", "quadrupole_coupling_size_MHz": 35.2, "highest_NQR_line_MHz": 20.1}, "Ga2": {"Vzz_1e21_V_per_m2": 4.91, "asymmetry": 0.32, "Vzz_axis": "along a", "isotope": "69Ga", "quadrupole_coupling_size_MHz": 20.3, "highest_NQR_line_MHz": 10.3}}}, "ground_state": {"method": "r²SCAN", "program": "dft", "energy_above_hull_meV_per_atom": 16, "magnetic_order": "none"}, "notes_on_the_results": {"notes": ["By Löwdin's projections, Ga1's p orbital along the axis of Vzz holds 0.69 electrons, and the two across it 0.81 each on average; Ga2's p orbital along the axis of Vzz holds 0.66 electrons, and the two across it 0.73 each on average. These counts move charge from anions to cations, so they compare only between sites with like neighbours, and to about 0.03 electron. In our tests an imbalance of under 0.2 electron followed the gradient poorly.", "At La, Rh1 and Rh2, a coarser mesh of k-points may change the gradient by up to a quarter, or by 0.04 × 10²¹ V/m² where it is small.", "Where the asymmetry is near 1, Vzz's sign and axis say little."]}, "run_times": {"this_property": ["r²SCAN single point with electric field gradients, 2 runs (18 atoms): 21 s (320 k-points) and 52 s (576 k-points) on 16 vCPUs.", "r²SCAN single point (18 atoms, 320 k-points): 71 s on 16 vCPUs (Intel Xeon).", "Together these used 38 vCPU-minutes."]}}